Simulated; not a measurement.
{"formula": "PrBi2O4Br", "space_group": "P4/mmm", "property": "relaxed structure and formation energy", "method": {"name": "r²SCAN", "program": "our DFT code", "known_error": "On compounds of trivalent lanthanides with 4f in the core in our tests, it missed measured volumes by 1.5% and five formation enthalpies by 0.1 eV per atom on average. Its competing phases and elements may have used any of our builds. Put on one zero, their energies agreed within 0.13 meV per atom in nine of ten, but about one magnetic run in fifty ended in another state."}, "notes": ["A learned potential took the relaxation's first steps, and DFT finished it. No distortion of lower symmetry was looked for, except any that an order of spins or orbitals brings, so the crystal may be unstable against one.", "The values with spin–orbit coupling rest on a further run, with no atom moved. All the others leave it out. In our tests on four compounds of Pb, formation energies lay 0.12 eV per atom below measured enthalpies on average without the coupling, and 0.03 below with it.", "The hull is built from a list of measured and predicted phases of these elements, in the same method. Most of those were relaxed by a learned potential and then loosely by DFT, which in a few left the potential's cell as it was.", "Our list of phases has no other structure of this formula, so none was compared.", "Pr is calculated as trivalent, with its 4f electrons held in the core, so their moment and levels are left out. Its PAW file is pslibrary's, regenerated with an added f projector that was set by agreement with VASP.", "Holding 4f in the core leaves false steps in formation energy from one lanthanide to the next. In our tests against measurement, and relative to La₂O₃, the sesquioxides in plain r²SCAN are bound too weakly by 0.4 eV for each Pr, 0.25 for Nd and 0.1 for Sm, and too strongly by up to 0.1 for Tb to Er and 0.2 for Tm. Gd's and Lu's, with 4f in the valence, are 0.15 and 0.2 too weak on that scale. The steps are smaller in alloys. The energy above the hull mostly cancels these steps. A frozen 4f shell overstates the lanthanides' contraction. In our r²SCAN tests against measured cells, insulators' volumes were typically 2% too large with Pr or Nd and 1 to 2% too small with Dy to Tm, against 0.5% too large with Y, La or Lu. Pr's filled 4f level can really lie above the anions' bands, and narrow the gap greatly. Pr₂O₃'s measured optical gap is 3.9 eV (quoted by Boust et al., arXiv:2110.00400), while in our test HSE06 gave 5.3 with Pr's 4f shell frozen.", "The gap in r²SCAN is typically 20 to 30% too narrow, by our tests.", "With spin–orbit coupling a gap in r²SCAN is usually too narrow, so it needn't be nearer the real one than the gap without.", "Its values with spin–orbit coupling are our DFT code's without it, plus the changes that VASP finds in r²SCAN, since our DFT code can't add it with our PAW files that hold 4f electrons in the core."], "values": {"formation_energy_eV_per_atom": -2.089, "energy_above_hull_meV_per_atom": 0, "band_gap_eV": 1.63, "gap_is_direct": false, "least_direct_gap_eV": 2.16, "density_g_per_cm3": 7.94, "volume_Å3_per_atom": 18.37, "magnetic_order_without_4f_moments": "none", "formation_energy_with_spin_orbit_eV_per_atom": -1.997, "band_gap_with_spin_orbit_eV": 1.46, "least_direct_gap_with_spin_orbit_eV": 2.02, "dimensions_of_bonding": 3, "is_polar": false, "nearest_neighbours_Å": {"Bi–O": 2.25, "Pr–O": 2.48, "Bi–Br": 3.52}, "neighbours": {"Pr": "8 O at 2.48 Å [PrO₈ cube]", "Bi": "4 O at 2.25 Å and 4 Br at 3.52 Å", "O": "2 Bi at 2.25 Å (123° apart) and 2 Pr at 2.48 Å", "Br": "8 Bi at 3.52 Å"}, "shortest_distances_of_other_pairs_Å": {"Pr–Bi": 3.79, "Pr–Pr": 3.96, "Bi–Bi": 3.96}, "lowest_mixture_of_other_formulas": [{"formula": "Pr3Bi5O12", "space_group": "I-43m", "share_of_atoms": 0.455, "formation_energy_eV_per_atom": -2.205, "structure_is_by_analogy": true}, {"formula": "Bi4O5Br2", "space_group": "P2_1", "share_of_atoms": 0.375, "formation_energy_eV_per_atom": -1.297, "structure_is_from": "the Materials Project"}, {"formula": "PrOBr", "space_group": "P4/nmm", "share_of_atoms": 0.171, "formation_energy_eV_per_atom": -3.143, "structure_is_from": "the Materials Project"}], "energy_above_that_mixture_meV_per_atom": -65}, "measured": ["Measured at an unlisted temperature: a = 3.938 Å and c = 9.231 Å (Schmidt et al., Zeitschrift für anorganische und allgemeine Chemie 626, 125, 2000; COD 1526509). The relaxed volume is 2.6% larger. In the measured cell, the relaxed fractional coordinates put every atom within 0.04 Å of its measured place.", "Measured: volume 17.89 Å³/atom (diffraction)."], "structure": {"cell": {"a": 3.96, "c": 9.371}, "sites": [["Pr", "1a", 0, 0, 0], ["Bi", "2h", 0.5, 0.5, 0.2731], ["O", "4i", 0, 0.5, 0.1592], ["Br", "1b", 0, 0, 0.5]], "relaxed_in": "r²SCAN", "before_relaxation": {"source": "a measured one from the Crystallography Open Database", "space_group": "P4/mmm", "cell": {"a": 3.938, "c": 9.231}, "sites": [["Pr", "1a", 0, 0, 0], ["Bi", "2h", 0.5, 0.5, 0.2766], ["O", "4i", 0, 0.5, 0.16], ["Br", "1b", 0, 0, 0.5]]}}, "notes_on_the_results": {"notes": ["Through its 8 O, Pr shares edges with 4 Pr and 8 Bi. Through its 4 O and 4 Br, Bi shares faces with 5 Bi, edges with 4 Pr and 4 Bi, and corners with 8 Bi.", "The formation energy is relative to double hcp Pr, rhombohedral Bi, O₂ molecules and solid Br₂.", "The relaxed crystal is itself among the listed phases, one from the Materials Project, and the Materials Project or the COD lists a sample in its space group.", "No moments survive from a start with parallel spins.", "The band gap is indirect, from R to Γ. The least direct gap lies at Γ.", "In VASP's r²SCAN, the gap with spin–orbit coupling is 1.45 eV, against 1.62 eV without it. Its band edges weren't searched for again with spin–orbit coupling, so its gap with that may be too wide."]}, "run_times": {"relaxation_and_ground_state": ["Our DFT code, r²SCAN single point (8 atoms, 64 k-points, spin-polarised): 7 s on 4 vCPUs (AMD EPYC).", "Our DFT code, r²SCAN relaxation, 2 runs (8 atoms): 10 s (64 k-points, 6 steps) and 12 s (256 k-points, 4 steps) on 4 vCPUs (AMD EPYC).", "Our DFT code, r²SCAN single point with band energies, 2 runs (8 atoms, 64 k-points): 6 s (bands at 14 k-points) and 9 s (bands at 63 k-points) on 4 vCPUs (AMD EPYC)."]}}